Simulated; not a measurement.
{"formula": "Ba2Mg2CuP3", "space_group": "P6_3/mmc", "property": "lattice thermal conductivity", "of": {"temperature_K": 300}, "method": {"name": "the phonons' Boltzmann equation with three-phonon, four-phonon and isotope scattering, and wave-like tunnelling between branches, on forces from r²SCAN", "program": "The DFT code, phono3py 4.13 and FourPhonon 1.3, with our own scripts for the force constants", "known_error": "In our test of r²SCAN near 300 K on 44 crystals that are bonded in three dimensions, it lay typically 13% above single crystals' measured values and 50% above polycrystals', and one in ten was off by a factor of 2."}, "notes": ["The crystal is taken as perfectly ordered, and any mixing of its elements on one kind of site, as in a solid solution, would usually lower the conductivity, and greatly if their masses differ widely.", "The conductivity is a mean over directions, for the perfect lattice as it is at 0 K, whether or not that survives to this temperature.", "The force constants were fitted to the forces in 54 randomly displaced supercells, with Born charges found by perturbation theory with r²SCAN.", "The strongest bonds set the cubic forces' share, which says little of a loosely held atom.", "The carriers' medians are weighted by the heat that each mode carries, and that of the free path needn't be the product of the other two. These medians follow whichever modes still carry the heat, so more scattering can raise them.", "Branches are counted from the lowest at each wavevector.", "The phonons' mesh has 507 wavevectors, and a listed mode's share of the heat is that of all its equivalent wavevectors together. The modes nearest Γ also stand for the longer waves that the mesh misses, so their shares, and those of the lowest frequencies, depend on the mesh.", "Tunnelling between branches is in the conductivity, and is left out of the shares of the heat and of the medians.", "An element's sites are numbered in the order in which the structure lists them.", "Wavevectors q are in the reciprocal axes of the conventional cell."], "structure": {"cell": {"a": 4.305, "c": 24.349}, "sites": [["Ba", "4e", 0, 0, 0.1573], ["Mg", "4f", "1/3", "2/3", 0.5384], ["Cu", "2c", "1/3", "2/3", 0.25], ["P", "2d", "1/3", "2/3", 0.75], ["P", "4f", "1/3", "2/3", 0.0699]], "relaxed_in": "r²SCAN", "starting_structure": "a calculated one, made by putting other elements into a structure from the Materials Project or the Crystallography Open Database and relaxing it with the learned potential PET-OMat"}, "values": {"conductivity_W_per_m_K": 2.8, "conductivity_by_axis_W_per_m_K": {"a": 3.0, "b": 3.0, "c": 2.4}, "isotopically_pure_conductivity_W_per_m_K": 2.9, "conductivity_in_100_nm_grains_W_per_m_K": 2.1, "conductivity_by_axis_within_one_100_nm_grain_W_per_m_K": {"a": 2.6, "b": 2.6, "c": 1.2}, "frequency_below_which_heat_is_carried_in_100_nm_grains_cm-1": {"50%": 87, "90%": 213}, "percent_of_heat_by_the_lowest_three_branches_in_100_nm_grains": 23, "lattice_thermal_diffusivity_mm2_per_s": 1.8, "isochoric_heat_capacity_MJ_per_m3_K": 1.57, "heat_carriers": {"median_free_path_nm": 11, "median_speed_km_per_s": 2.5, "median_lifetime_ps": 7.7, "percent_of_heat_capacity_that_carries_half_the_heat": 2.7}, "frequency_below_which_heat_is_carried_cm-1": {"50%": 67, "90%": 206}, "percent_of_heat_by_frequency_cm-1": {"0 to 25": 23, "25 to 50": 16, "50 to 75": 17, "75 to 100": 9, "100 to 125": 4, "125 to 150": 5, "150 to 175": 6, "175 to 200": 7, "200 to 225": 8, "225 to 250": 1, "over 250": 4}, "percent_of_heat_by_branch": {"1": 9, "2": 12, "3": 16, "4": 4, "5": 7, "6": 3, "7 to 48": 50}, "modes_that_carry_the_most_heat": [{"branch": 3, "at": "q = (0, 0, 1/3)", "equivalent_wavevectors": 2, "frequency_cm-1": 24, "speed_km_per_s": 5.1, "lifetime_ps": 170, "percent_of_heat": 9.7}, {"branch": 5, "at": "q = (1/13, 0, 1/3)", "equivalent_wavevectors": 12, "frequency_cm-1": 41, "speed_km_per_s": 4.6, "lifetime_ps": 13, "percent_of_heat": 4.3}, {"branch": 2, "at": "q = (1/13, 0, 1/3)", "equivalent_wavevectors": 12, "frequency_cm-1": 25, "speed_km_per_s": 2.8, "lifetime_ps": 25, "percent_of_heat": 3.0}, {"branch": 2, "at": "q = (1/13, 0, 0)", "equivalent_wavevectors": 6, "frequency_cm-1": 22, "speed_km_per_s": 3.1, "lifetime_ps": 31, "percent_of_heat": 2.8}, {"branch": 3, "at": "q = (1/13, 0, 0)", "equivalent_wavevectors": 6, "frequency_cm-1": 34, "speed_km_per_s": 4.7, "lifetime_ps": 12, "percent_of_heat": 2.4}, {"branch": 1, "at": "q = (1/13, 0, 0)", "equivalent_wavevectors": 6, "frequency_cm-1": 20, "speed_km_per_s": 2.7, "lifetime_ps": 32, "percent_of_heat": 2.3}, {"branch": 1, "at": "q = (1/13, 0, 1/3)", "equivalent_wavevectors": 12, "frequency_cm-1": 25, "speed_km_per_s": 2.8, "lifetime_ps": 14, "percent_of_heat": 1.7}, {"branch": 1, "at": "q = (0, 0, 1/3)", "equivalent_wavevectors": 2, "frequency_cm-1": 15, "speed_km_per_s": 3.2, "lifetime_ps": 79, "percent_of_heat": 1.7}], "heat_capacity_weighted_anharmonic_linewidth_percent_of_frequency": 2.2, "cubic_forces_at_classical_thermal_displacements_percent_of_harmonic": 19, "four_phonon_percent_of_heat_carrying_phonons_scattering": 7, "tunnelling_percent_of_conductivity": 4}, "ground_state": {"method": "r²SCAN", "program": "dft", "energy_above_hull_meV_per_atom": 7, "magnetic_order": "none"}, "notes_on_the_results": {"notes": ["The conductivity would be 9% higher without four-phonon scattering, and 1% lower in the relaxation-time approximation.", "Our own correction for the longest sound waves, which phono3py's mesh samples poorly, gives 10% of the conductivity.", "The grains' walls are taken to scatter every phonon. The conductivity in grains includes 0.10 W/(m K) of tunnelling, which was calculated again with the walls' scattering added to the modes' widths. The values by axis within one grain include tunnelling.", "Tunnelling isn't calculated again for the mean values without four-phonon scattering and with one isotope of each element, but is held at 0.10 W/(m K).", "By the fitted force constants, the lowest optical mode at Γ is 39 cm⁻¹, moving the atoms mostly perpendicular to c, with 66% of its kinetic energy on Ba, 23% on Cu and 11% on P; and the lowest mode of the waves that double the cell, at A, is 22 cm⁻¹, moving the atoms mostly perpendicular to c, with 59% of its kinetic energy on Ba, 18% on P (12% on P2) and 14% on Cu. Under 40 cm⁻¹ the fit can be off by tens of cm⁻¹, and can hide a weak instability. A mode can be low because its atoms are heavy, so these shares needn't show which atom is held most loosely.", "A separate calculation of its harmonic spectrum, by frozen waves, found no imaginary mode at its own wavevectors.", "The remaining notes are on the crystal's structure and ground state.", "At its size, the gap in r²SCAN is typically 20 to 40% too narrow, by our tests, and can be under half the real one."]}, "run_times": {"this_property": ["Drawing of randomly displaced supercells: 1 s on 4 vCPUs (Intel Xeon).", "r²SCAN single point, 58 runs: from 10 s (48 atoms, 8 k-points) to 38 s (80 atoms, 12 k-points) on 16 vCPUs (AMD EPYC), summing to 16 min.", "r²SCAN DFPT permittivity and Born charges with their ground state (16 atoms, 98 k-points, 588-point k-mesh for the density and further k-points of its own for the field's response): 88 s on 16 vCPUs (AMD EPYC).", "phono3py and FourPhonon, phonon Boltzmann transport with three-phonon scattering and randomly sampled four-phonon processes, after a fit of force constants to given forces (16 atoms, 507 three-phonon q-points): 6.9 min on 16 vCPUs (Intel Xeon).", "Together these used 6.6 vCPU-hours."]}}